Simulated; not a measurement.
{"formula": "HfZrSnC", "space_group": "P6_3mc", "property": "optical response and colour of a metal", "method": {"name": "r²SCAN", "program": "dft", "known_error": "In our tests on 21 metals, its reflectance near 633 nm missed the measured one by 4 percentage points in the median, but by 19 to 28 in copper, TiN and AuAl₂, and in an earlier test by 38 in VN."}, "notes": ["The spectrum is that of independent particles, without local fields or spin–orbit coupling. The free electrons' damping isn't calculated, but taken as 0.1 eV. The transitions between bands are smeared by 0.1 eV, and their lifetimes, which would smooth peaks and dips, are left out.", "A reflectance is a flat surface's at normal incidence, and the colour is that of its mirror reflection in daylight. They and ε are means over polarisations. The film is free-standing and has that mean ε, and the sunlight is AM1.5G. The sphere is far smaller than the wavelength, and a value for a range is a mean over photon energy.", "The lowest plasmon is taken as the first energy at which ε₁ rises through zero with an ε₂ under 2, or under 5 if that zero is sharp. The strongest peak of energy loss can lie far higher. Over 8 eV ε₁ often grazes zero, so the plasmon can be many eV wide, and another zero could have counted. Its energy hasn't been tested against measurement."], "values": {"unscreened_plasma_energy_of_free_electrons_eV": 5.0, "least_unscreened_plasma_energy_over_polarisations_eV": 3.73, "polarisation_of_plasmon_and_onset": "across c", "lowest_plasmon_eV": 17.14, "interband_onset_eV": null, "reflectance_percent": {"450 nm": 49, "550 nm": 47, "633 nm": 47, "650 nm": 48}, "permittivity_at_633_nm": {"ε1": 3.7, "ε2": 16}, "interband_ε2": {"0.5 eV": 21, "0.75 eV": 26, "1 eV": 23, "1.25 eV": 18, "1.5 eV": 17, "2 eV": 16, "3 eV": 15, "5 eV": 12}, "colour_CIELAB": {"L*": 75, "a*": 0, "b*": -2, "C*": 2}, "sunlight_absorbed_by_an_opaque_piece_percent": 46, "daylight_through_a_10_nm_film_percent": 27, "width_of_hyperbolic_range_eV": 0.0, "absorption_of_a_small_sphere_in_water_um2_per_um3": {"400 to 700 nm": 13, "700 to 1350 nm": 6.8}, "mean_interband_ε2_from_800_to_2500_nm": 21}, "structure": {"cell": {"a": 3.35, "c": 14.563}, "sites": [["Hf", "2b", "1/3", "2/3", 0], ["Zr", "2b", "1/3", "2/3", 0.3299], ["Sn", "2b", "1/3", "2/3", 0.664], ["C", "2a", 0, 0, 0.4182]], "relaxed_in": "r²SCAN", "starting_structure": "a calculated one from the Open Quantum Materials Database"}, "ground_state": {"method": "r²SCAN", "program": "dft", "energy_above_hull_meV_per_atom": 8, "magnetic_order": "none"}, "notes_on_the_results": {"notes": ["The free electrons' plasma energy is 5.00 eV (5.5 across c and 3.7 along c). The plasmon is given for light polarised across c, where the crystal conducts best. That polarisation's ε₁ first rises through zero at 1.55 eV, but with an ε₂ of 20 that is too damped to count as a plasmon. The lowest zero that is sharp, or has little loss, is the plasmon at 17.14 eV.", "Up to 8 eV, the mean ε₂ of the transitions between bands has a local peak of 27 at 0.8 eV. For light polarised across c, the ε₂ of the transitions between bands is already over 1 at 0.3 eV, the lowest energy that is looked at, so no onset is given. A clear window, in which it stays under 1 just above the plasmon, is looked for only where the plasmon lies under 5 eV.", "At 633 nm, by axis, ε is 1.3 + 18i across c and 8.4 + 12i along c. Depending on the polarisation, it reflects 51% across c and 39% along c, a contrast of 12 points.", "The absorption of a small sphere of it in water has no strong, clear peak between 0.5 and 5 eV, but rises to 47 μm² per μm³ by 5 eV. The sphere's plasmon needs ε₁ near −3.5 and a small ε₂.", "From 2.90 eV to 4.98 eV, ε₁ is negative for one polarisation and positive for another, and that is the widest of several such stretches. But to count as hyperbolic it has to be larger in size than ε₂ in both, and no such range is 0.05 eV wide. Within that stretch it comes nearest at 4.32 eV, where ε is −2.3 + 10i across c and 6.4 + 13i along c."]}, "run_times": {"this_property": ["r²SCAN single point with independent-particle optics (8 atoms, 507 k-points, 121 bands, k·p interpolation between the k-points): 83 s on 4 vCPUs (AMD EPYC)."]}}